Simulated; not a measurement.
{"formula": "MgIn6Sn2", "space_group": "P-3m1", "property": "band gap", "method": {"name": "HSE06, without phonons or spin–orbit coupling", "program": "dft", "known_error": "In our tests HSE06 closed several narrow gaps, of up to 0.3 eV, and an optical one of 0.75 eV. A zero can also be false where the real crystal has a lower symmetry."}, "notes": ["The remaining notes are on the crystal's structure and ground state.", "r²SCAN puts grey tin, the reference for Sn, about 0.1 eV per atom too far below white tin, the metal (against the real difference in Mehl et al., arXiv:2010.07168). So a metal's formation energy can be about 0.1 eV too high for each Sn atom, as our fit to measured intermetallics also finds, with a wide scatter. That changes its energy above the hull only where elemental Sn is a competing phase."], "structure": {"cell": {"a": 5.309, "c": 9.747}, "sites": [["Mg", "1a", 0, 0, 0], ["In", "2c", 0, 0, 0.3312], ["In", "2d", "1/3", "2/3", 0.1409], ["In", "2d", "1/3", "2/3", 0.5144], ["Sn", "2d", "1/3", "2/3", 0.8261]], "relaxed_in": "r²SCAN", "starting_structure": "a calculated one from the Alexandria database"}, "values": {"band_gap_eV": 0.0, "band_gap_with_spin_orbit_eV": null}, "ground_state": {"method": "r²SCAN", "program": "dft", "energy_above_hull_meV_per_atom": 92, "band_gap_eV": 0.0, "band_gap_with_spin_orbit_eV": 0.0, "magnetic_order": "none"}, "notes_on_the_results": {"notes": ["HSE06 with spin–orbit coupling wasn't run, since so plain a metal would have no gap with it either."]}, "run_times": {"this_property": ["HSE06 single point with band energies (9 atoms, 75 k-points, bands at 10 k-points): 31 s on 16 vCPUs (AMD EPYC)."]}}